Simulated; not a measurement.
{"formula": "Na2UTeO7", "space_group": "Ama2", "property": "surface energy and band edges", "of": {"face": "(1 0 0)", "terminations": ["half a plane of O, with NaTe at 0.13 Å beneath it as cut", "half a plane of O, with O at 0.21 Å and NaUO3 at 1.75 Å beneath it as cut"]}, "method": {"name": "r²SCAN on a slab", "program": "dft"}, "notes": ["The cut leaves half of one plane on each side, and a face that ends in a whole plane can have very different values.", "The cut breaks 15.3 Na–O (2.34 to 2.85 Å), 6.4 Te–O (1.90 to 1.96 Å) and 3.8 U–O (2.35 Å) bonds per nm², for the two new faces together.", "The slab's two sides differ, so its energy and stress are their means, and any pair of numbers is in the order of the terminations.", "The slab is bare and stoichiometric. A learned potential (PET-OMat) chose its cut.", "The values leave out spin–orbit coupling.", "The remaining notes are on the crystal's structure and ground state.", "Where empty 5f levels set the gap, that in r²SCAN can be far narrower than a hybrid functional's, and we haven't tested it against measurement.", "With spin–orbit coupling a gap in r²SCAN is usually too narrow, so it needn't be nearer the real one than the gap without."], "caution": "Some of these results are doubtful; see the notes after them.", "structure": {"cell": {"a": 7.534, "b": 10.406, "c": 7.531}, "sites": [["Na", "4a", 0, 0, 0], ["Na", "4b", 0.25, 0.2305, 0.2621], ["U", "4b", 0.25, 0.2373, 0.75], ["Te", "4a", 0, 0, 0.5188], ["O", "4b", 0.25, 0.0532, 0.5262], ["O", "4b", 0.25, 0.1474, 0.964], ["O", "4b", 0.25, 0.3279, 0.5401], ["O", "8c", 0.0175, 0.371, 0.1955], ["O", "8c", 0.0457, 0.3786, 0.8363]], "relaxed_in": "r²SCAN", "starting_structure": "a calculated one from the Materials Project", "slab": {"atoms": 132, "thickness_A": 22.6, "surface_cell": {"a": 7.53, "b": 10.41, "gamma": 90.0}}}, "values": {"mean_surface_energy_J_per_m2": null, "ionisation_energy_eV": null, "electron_affinity_eV": null}, "ground_state": {"method": "r²SCAN", "program": "dft", "energy_above_hull_meV_per_atom": 0, "magnetic_order": "none"}, "notes_on_the_results": {"notes": ["As cut, the slab has an electric field inside, from a polar cut or from charge that passes between its sides, and it wasn't relaxed. Another termination of this face needn't have one. Such a field tilts a slab's levels, and makes its energy depend on its thickness. So its figures are unreliable, and none is given as a value."], "on_the_method": {"known_error": "None applies, since it gives no value."}}, "run_times": {"this_property": ["The learned potential PET-OMat, first guess at the structure, which DFT may not use (22 atoms): 9 s on 4 vCPUs (AMD EPYC).", "The learned potential PET-OMat, screening and relaxations of candidate slabs, 6 runs: from 2.2 min (at most 128 atoms, 1 face) to 17 min (at most 128 atoms, 13 faces) on 16 vCPUs, summing to 48 min.", "r²SCAN relaxation in a fixed cell, 7 runs (cell with vacuum): from 40 s (44 atoms, 9 k-points, 7 steps) to 8.6 min (132 atoms, 15 k-points, 9 steps) on 16 vCPUs, summing to 19 min.", "r²SCAN single point, 26 runs: from 14 s (44 atoms, 24 k-points) to 12 min (132 atoms, 48 k-points, cell with vacuum) on 16 vCPUs, summing to 85 min.", "r²SCAN single point, 6 runs: from 20 s (22 atoms, 45 k-points) to 1.9 min (44 atoms, 24 k-points) on 4 vCPUs, summing to 5.7 min.", "r²SCAN single point with band energies, 3 runs (cell with vacuum): from 65 s (66 atoms, 9 k-points, bands at 20 k-points) to 10 min (132 atoms, 40 k-points, bands at 17 k-points) on 16 vCPUs (AMD EPYC), summing to 14 min.", "r²SCAN single point with band energies, 2 runs (22 atoms, bands at 1 k-point): 29 s (36 k-points) and 30 s (45 k-points) on 4 vCPUs (Intel Xeon).", "HSE06 single point with band energies (22 atoms, 45 k-points, bands at 4 k-points): 2.6 min on 16 vCPUs (AMD EPYC).", "HSE06 single point, 2 runs (88 atoms, cell with vacuum): 47 min (2 k-points) and 70 min (6 k-points) on 32 vCPUs (AMD EPYC).", "HSE06 single point (44 atoms, 4 k-points, cell with vacuum): 7.4 min on 16 vCPUs (Intel Xeon).", "Together these used 109 vCPU-hours.", "These runs were for 8 cuts of its faces together."]}}